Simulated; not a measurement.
{"formula": "Nb2O2(SO4)3", "space_group": "Pna2_1", "property": "spin–orbit splittings at the band edges", "method": {"name": "r²SCAN with spin–orbit coupling", "program": "dft", "known_error": "In our tests on 11 semiconductors with no atom heavier than tellurium, r²SCAN's split-off energies were typically 5% under the measured ones (in Carrier and Wei, arXiv:cond-mat/0403409), while its gaps are usually too narrow, and its spin splittings have had only one test against measurement (Sakano et al., arXiv:1205.3005)."}, "notes": ["The bands, and so the gap, were made self-consistent with spin–orbit coupling, with no atom moved.", "Coordinates of k are in the reciprocal axes of the conventional cell.", "The remaining notes are on the crystal's structure and ground state.", "In a wide-gap oxide of Ti, V, Nb, Ta, Mo or W, the gap in r²SCAN is typically 0 to 15% below the measured edge of absorption, by our tests."], "values": {"r²SCAN_gap_without_the_coupling_eV": 3.54, "r²SCAN_gap_with_the_coupling_eV": 3.53, "valence_top_at": "near k = (0, 0, 0.42)", "conduction_bottom_at": "near k = (0.38, 0, 0)", "valence_spin_splitting_meV": 0, "conduction_spin_splitting_meV": 0}, "structure": {"cell": {"a": 9.964, "b": 11.889, "c": 8.686}, "sites": [["Nb", "4a", 0.0646, 0.1242, 0], ["Nb", "4a", 0.1193, 0.6205, 0.0459], ["S", "4a", 0.0542, 0.1392, 0.4323], ["S", "4a", 0.1675, 0.496, 0.6546], ["S", "4a", 0.2413, 0.3562, 0.1101], ["O", "4a", 0.0074, 0.0389, 0.5185], ["O", "4a", 0.0386, 0.7667, 0.9661], ["O", "4a", 0.0533, 0.4615, 0.5463], ["O", "4a", 0.0581, 0.1161, 0.2694], ["O", "4a", 0.0691, 0.1312, 0.8069], ["O", "4a", 0.1141, 0.5739, 0.7689], ["O", "4a", 0.1234, 0.6497, 0.2348], ["O", "4a", 0.1282, 0.8218, 0.5386], ["O", "4a", 0.137, 0.281, 0.0421], ["O", "4a", 0.1869, 0.1733, 0.4917], ["O", "4a", 0.2121, 0.4693, 0.0445], ["O", "4a", 0.2368, 0.3996, 0.7109], ["O", "4a", 0.2425, 0.3546, 0.2736], ["O", "4a", 0.2459, 0.0627, 0.0427]], "relaxed_in": "r²SCAN", "starting_structure": "a measured one from the Crystallography Open Database"}, "ground_state": {"method": "r²SCAN", "program": "dft", "energy_above_hull_meV_per_atom": 0, "magnetic_order": "none"}, "notes_on_the_results": {"notes": ["Without the coupling, neither edge is a threefold level that lies clear of the other bands, so no split-off energy is given.", "Spins at the valence edge: the band's two branches lie within 1 meV of each other. The edge lies 0.060 Å⁻¹ from the zone-boundary point k = (0, 0, 0.5), where time reversal makes them meet, and 1.6 meV higher than the band there. That is more than the splitting, so the edge has been moved by something else, and no linear coefficient describes it.", "Spins at the conduction edge: the band's two branches lie within 1 meV of each other. The edge lies 0.079 Å⁻¹ from the zone-boundary point k = (0.5, 0, 0), where time reversal makes them meet, and 12 meV lower than the band there. That is more than the splitting, so the edge has been moved by something else, and no linear coefficient describes it."]}, "run_times": {"this_property": ["r²SCAN+SOC single point with band energies (76 atoms, 12 k-points, with a search for the band edges over many further k-points): 15 min on 16 vCPUs (AMD EPYC)."]}}